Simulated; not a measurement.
{"formula": "Bi2Sn2O7", "space_group": "Fd-3m", "property": "surface energy and band edges", "of": {"face": "(1 1 0)", "termination": "half a plane of O, with half a plane of BiSn at 0.33 Å, half a plane of O at 0.66 Å and BiSnO3 at 2.21 Å beneath it as cut"}, "method": {"name": "r²SCAN on a slab", "program": "dft"}, "notes": ["The cut isn't flat, but goes round some atoms.", "The cut breaks 10.0 Bi–O (2.30 to 2.60 Å) and 7.5 Sn–O (2.07 Å) bonds per nm², for the two new faces together.", "The slab is bare and stoichiometric. A learned potential (PET-OMat) chose its cut and starting positions, from which r²SCAN relaxed it, with its middle held.", "The values leave out spin–orbit coupling.", "The remaining notes are on the crystal's structure and ground state.", "A real form can lie above another if it is made at high pressure or temperature. DFT can also misrank two forms, as r²SCAN puts rutile above anatase, and hcp Co above bcc.", "With spin–orbit coupling a gap in r²SCAN is usually too narrow, so it needn't be nearer the real one than the gap without."], "caution": "Some of these results are doubtful; see the notes after them.", "structure": {"origin_choice": 2, "cell": {"a": 10.625}, "sites": [["Bi", "16c", 0, 0, 0], ["Sn", "16d", 0.5, 0.5, 0.5], ["O", "8a", 0.125, 0.125, 0.125], ["O", "48f", 0.4191, 0.125, 0.125]], "relaxed_in": "r²SCAN", "starting_structure": "a calculated one from the Materials Project", "slab": {"atoms": 110, "thickness_A": 18.8, "surface_cell": {"a": 7.51, "b": 10.63, "gamma": 90.0}}}, "values": {"surface_energy_J_per_m2": null, "ionisation_energy_eV": null, "electron_affinity_eV": null}, "ground_state": {"method": "r²SCAN", "program": "dft", "energy_above_hull_meV_per_atom": 22, "magnetic_order": "none"}, "notes_on_the_results": {"notes": ["More than 3.5 Å below the face, neighbouring atoms move 0.5 Å against each other as the slab relaxes, so it may no longer be a piece of this crystal. So its figures are unreliable, and none is given as a value.", "The remaining notes are on the crystal's structure and ground state.", "The crystal lies 22 meV per atom above another structure of this formula, one from OQMD in space group Cc.", "Without spin–orbit coupling, a wide gap in r²SCAN of an oxide of Bi is typically within about 10% of the measured edge of absorption."], "on_the_method": {"known_error": "None applies, since it gives no value."}}, "run_times": {"this_property": ["The learned potential PET-OMat, first guess at the structure, which DFT may not use (22 atoms): 9 s on 4 vCPUs (Intel Xeon).", "The learned potential PET-OMat, screening and relaxations of candidate slabs, 5 runs: from 79 s to 5.2 min (both of those: at most 128 atoms, 1 face) on 16 vCPUs, summing to 18 min.", "r²SCAN relaxation in a fixed cell, 4 runs (cell with vacuum): from 2.7 min (44 atoms, 9 k-points, 7 steps) to 35 min (110 atoms, 6 k-points, 12 steps) on 16 vCPUs (AMD EPYC), summing to 57 min.", "r²SCAN single point, 12 runs: from 31 s (66 atoms, 9 k-points, cell with vacuum) to 42 min (176 atoms, 9 k-points, cell with vacuum) on 16 vCPUs, summing to 88 min.", "r²SCAN single point, 6 runs: from 7 s (22 atoms, 36 k-points) to 82 s (44 atoms, 9 k-points, cell with vacuum) on 4 vCPUs (AMD EPYC), summing to 3.4 min.", "r²SCAN single point, 2 runs (176 atoms, 32 k-points, cell with vacuum): 77 min to 1.8 h each on 32 vCPUs (AMD EPYC).", "r²SCAN single point with band energies, 2 runs (cell with vacuum): 3.2 min (66 atoms, 9 k-points, bands at 16 k-points) and 12 min (110 atoms, 6 k-points, bands at 14 k-points) on 16 vCPUs (AMD EPYC).", "r²SCAN single point with band energies, 2 runs (22 atoms, bands at 1 k-point): 4 s (16 k-points) and 5 s (3×3×3 k-mesh) on 4 vCPUs (AMD EPYC).", "HSE06 single point with band energies (22 atoms, 16 k-points, bands at 2 k-points): 18 s on 16 vCPUs (AMD EPYC).", "HSE06 single point (44 atoms, 4 k-points, cell with vacuum): 5.8 min on 16 vCPUs (AMD EPYC).", "Together these used 147 vCPU-hours.", "These runs were for 6 cuts of its faces together."]}}